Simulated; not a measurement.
{"material": "amorphous B₀.₇Dy₀.₃O₁.₅ on 4H-SiC", "family": "amorphous insulators on GaN and silicon carbide", "design": {"channel": "4H-SiC", "host": "B", "guest": "Dy", "share": 0.3, "nitrogen": 0}, "what": "one cell of amorphous B₀.₇Dy₀.₃O₁.₅", "formula": "Dy15B35O75", "method": "Quenched from the melt with the learned potential PET-MAD, which also gave the vibrations, and relaxed with its cell in r²SCAN (our DFT code). The gap with vibrations is from one snapshot, so its difference from the gap at rest is noisy. A gap is at Γ. It passes over one filled level for every 20 anions, and up to as many empty ones that are spread over fewer than ten atoms. The optical permittivity is from r²SCAN in VASP.", "check_against_measurements": {"summary": "Barriers for holes were compared with 18 photoemission values from three groups, mostly of simple oxides on GaN. A change of insulator within one group's values was 0.63 eV off, against 1.03 eV for predicting no change, but among the metal oxides alone it was hardly better than predicting no change. Barriers for electrons failed the same check (1.6 eV off, no better than no change), and oxynitrides, the interface's own dipole and the other properties are unchecked.", "properties": {"barrier for holes": {"bar": "missed, with an error in a change of 0.63 eV, where 0.5 was allowed and predicting no change gives 1.03", "least_change_taken_as_resolved": "0.65 eV"}}, "failed": {"barrier for electrons": "an error in a change of 1.63 eV, against a bar of 0.50 and 1.60 for predicting no change"}}, "known_limit": "Against 12 measured cases on GaN and SiC, ten of this method's conduction edges were within about 0.8 eV, as often high as low. MgO's was about 3 eV too low, and that of an oxide of Al and Ti 1.5 eV too high. So a change in the barrier for electrons between insulators was no better than predicting none. Where our DFT code holds a lanthanide's 4f shell in the core, it uses pslibrary's PAW files with an added f projector. That projector was set by agreement with VASP, so a repeat in VASP isn't wholly independent.", "caveats": ["The learned potential treated Dy as Y. DFT has Dy with its 4f shell in the core, so the edges leave out any 4f levels.", "By our own rule, a cell is partly crystallised if its cations' strongest Bragg peak is over half a perfect crystal's. Glassy ones have 0.15 to 0.4 of it, and some lie between.", "The hybrid's gaps of these glasses can miss those of real films by about 2 eV either way. Silica's is 9.9 eV against a measured 8.9 (Afanas'ev and Stesmans, 2000), and MgO's barriers on GaN are 2.3 eV for holes and 0.1 for electrons, against a measured 1.2 and 2.8 (Supardan and colleagues, 2019)."], "quench_ps": 14.4, "partly_crystallised": false, "density_g_cm3": 4.266, "optical_permittivity_zz": 2.685, "gap_ev": {"r2scan": 5.279, "hse06": 6.413, "dielectric_dependent_pbe0": 8.345, "dielectric_dependent_pbe0_with_vibrations": 7.979}, "cations": {"B": {"anions_around": 3.0, "median_bond_angstrom": 1.372}, "Dy": {"anions_around": 7.133, "median_bond_angstrom": 2.317}}, "largest_force_left_ev_angstrom": 0.043, "structure_from_learned_potential": {"lattice_angstrom": [[11.611, 0.0, 0.0], [0.0, 11.611, 0.0], [0.0, 0.0, 11.611]], "sites_fractional": [["B", 0.4577, 0.57, 0.4238], ["O", 0.1616, 0.8872, 0.8737], ["O", 0.0406, 0.9298, 0.5023], ["O", 0.035, 0.5319, 0.9216], ["B", 0.2446, 0.331, 0.7505], ["B", 0.1236, 0.8905, 0.2419], ["O", 0.6973, 0.0547, 0.0609], ["Dy", 0.8106, 0.0341, 0.9045], ["B", 0.5321, 0.2305, 0.2054], ["B", 0.4346, 0.5523, 0.6405], ["Dy", 0.6063, 0.0202, 0.3781], ["O", 0.5198, 0.1587, 0.6837], ["O", 0.9412, 0.1699, 0.9087], ["O", 0.5591, 0.8389, 0.7536], ["O", 0.9794, 0.7985, 0.6477], ["B", 0.5306, 0.8815, 0.8535], ["B", 0.6202, 0.8204, 0.0547], ["O", 0.4198, 0.1771, 0.9623], ["B", 0.3175, 0.43, 0.3302], ["B", 0.6444, 0.5919, 0.654], ["O", 0.4367, 0.9482, 0.8796], ["Dy", 0.2386, 0.9531, 0.5001], ["O", 0.68, 0.6346, 0.238], ["O", 0.4471, 0.6937, 0.3852], ["O", 0.2198, 0.1328, 0.4862], ["O", 0.8901, 0.018, 0.0923], ["O", 0.7796, 0.5464, 0.8964], ["Dy", 0.9198, 0.0145, 0.3681], ["O", 0.2734, 0.2198, 0.7525], ["O", 0.3981, 0.5396, 0.5233], ["Dy", 0.6933, 0.8524, 0.634], ["O", 0.5861, 0.5274, 0.9885], ["O", 0.5743, 0.3033, 0.2925], ["B", 0.3235, 0.6286, 0.0547], ["O", 0.4203, 0.4944, 0.3283], ["O", 0.2528, 0.7205, 0.0759], ["O", 0.766, 0.1074, 0.4594], ["O", 0.2313, 0.9055, 0.6859], ["O", 0.7542, 0.4583, 0.4629], ["B", 0.6048, 0.1923, 0.7621], ["Dy", 0.5089, 0.0271, 0.0446], ["O", 0.1412, 0.5585, 0.6613], ["O", 0.7929, 0.2848, 0.5632], ["Dy", 0.3688, 0.7961, 0.2138], ["B", 0.5029, 0.0551, 0.6213], ["B", 0.2286, 0.9947, 0.0864], ["Dy", 0.3578, 0.2325, 0.5605], ["B", 0.7813, 0.0255, 0.1396], ["B", 0.9473, 0.7818, 0.1986], ["Dy", 0.5549, 0.4969, 0.1747], ["O", 0.7373, 0.6584, 0.6224], ["O", 0.2403, 0.4693, 0.2482], ["O", 0.9478, 0.1942, 0.4642], ["O", 0.6231, 0.8015, 0.4428], ["O", 0.6682, 0.4786, 0.6885], ["O", 0.933, 0.3511, 0.8005], ["B", 0.6353, 0.4523, 0.4608], ["O", 0.8779, 0.2549, 0.1806], ["O", 0.1104, 0.4796, 0.0986], ["B", 0.9615, 0.2849, 0.8884], ["B", 0.9592, 0.8593, 0.5474], ["O", 0.0106, 0.8544, 0.2705], ["O", 0.9456, 0.7254, 0.8305], ["O", 0.1341, 0.9354, 0.1323], ["O", 0.6142, 0.8704, 0.9454], ["B", 0.51, 0.7936, 0.4089], ["B", 0.3059, 0.4494, 0.9262], ["O", 0.2404, 0.4111, 0.8353], ["B", 0.4284, 0.2784, 0.013], ["B", 0.231, 0.6246, 0.7114], ["O", 0.4995, 0.2978, 0.1122], ["O", 0.2122, 0.8723, 0.315], ["O", 0.4174, 0.6183, 0.1225], ["O", 0.7577, 0.0015, 0.2528], ["Dy", 0.0325, 0.1543, 0.1004], ["O", 0.5914, 0.9976, 0.5735], ["Dy", 0.2819, 0.0464, 0.8384], ["O", 0.0253, 0.3328, 0.9847], ["B", 0.8051, 0.3331, 0.1638], ["B", 0.5765, 0.4051, 0.7192], ["O", 0.5256, 0.1176, 0.2167], ["Dy", 0.7718, 0.668, 0.4197], ["Dy", 0.1148, 0.2416, 0.3827], ["O", 0.1997, 0.0823, 0.0125], ["O", 0.6699, 0.1158, 0.8177], ["B", 0.8202, 0.3944, 0.541], ["O", 0.2991, 0.3376, 0.3972], ["B", 0.1596, 0.4119, 0.1829], ["B", 0.5505, 0.2739, 0.4057], ["O", 0.4663, 0.4331, 0.6921], ["B", 0.9874, 0.5094, 0.4933], ["O", 0.058, 0.098, 0.2802], ["B", 0.6836, 0.5359, 0.9432], ["O", 0.3418, 0.6013, 0.7085], ["O", 0.2904, 0.5611, 0.9596], ["O", 0.8393, 0.8942, 0.7659], ["O", 0.8521, 0.8486, 0.4941], ["B", 0.7436, 0.7136, 0.1832], ["O", 0.5881, 0.5526, 0.4293], ["O", 0.7322, 0.4114, 0.1489], ["B", 0.8353, 0.1936, 0.4962], ["O", 0.3896, 0.0382, 0.6009], ["O", 0.9501, 0.5915, 0.4279], ["O", 0.337, 0.9638, 0.1148], ["O", 0.1884, 0.7171, 0.7725], ["Dy", 0.9171, 0.5345, 0.7734], ["O", 0.5012, 0.1758, 0.4372], ["O", 0.9164, 0.4536, 0.5797], ["O", 0.5387, 0.8472, 0.1331], ["B", 0.9211, 0.8075, 0.7522], ["O", 0.4528, 0.8927, 0.3763], ["O", 0.5757, 0.355, 0.4874], ["B", 0.1931, 0.8379, 0.7716], ["O", 0.9822, 0.7375, 0.1019], ["O", 0.6111, 0.3098, 0.7791], ["O", 0.0968, 0.4534, 0.4936], ["O", 0.3774, 0.3817, 0.9881], ["B", 0.1567, 0.4614, 0.596], ["O", 0.2176, 0.3683, 0.6353], ["Dy", 0.0956, 0.7164, 0.9613], ["B", 0.0546, 0.448, 0.999], ["O", 0.7195, 0.7615, 0.0782], ["O", 0.1325, 0.3009, 0.1996], ["O", 0.8387, 0.7528, 0.2468], ["O", 0.5352, 0.6282, 0.6482]]}, "structure_after_r2scan": {"lattice_angstrom": [[11.768, -0.106, -0.35], [-0.106, 11.33, 0.002], [-0.35, 0.002, 11.735]], "sites_fractional": [["B", 0.4643, 0.5721, 0.4243], ["O", 0.1572, 0.8826, 0.8744], ["O", 0.0397, 0.9274, 0.5036], ["O", 0.0299, 0.5175, 0.9066], ["B", 0.2551, 0.3357, 0.7389], ["B", 0.1282, 0.8927, 0.2436], ["O", 0.6904, 0.0393, 0.0674], ["Dy", 0.7914, 0.0123, 0.9142], ["B", 0.5335, 0.2376, 0.2103], ["B", 0.4527, 0.5654, 0.6436], ["Dy", 0.6147, 0.0265, 0.3817], ["O", 0.5145, 0.1498, 0.6845], ["O", 0.922, 0.15, 0.9143], ["O", 0.528, 0.8612, 0.7408], ["O", 0.9767, 0.8257, 0.6643], ["B", 0.512, 0.8884, 0.8468], ["B", 0.6097, 0.8161, 0.0427], ["O", 0.411, 0.1806, 0.9676], ["B", 0.3168, 0.4289, 0.3288], ["B", 0.6655, 0.5882, 0.6595], ["O", 0.4233, 0.9504, 0.8852], ["Dy", 0.2297, 0.9511, 0.5064], ["O", 0.6755, 0.6511, 0.2398], ["O", 0.4508, 0.6945, 0.3801], ["O", 0.2137, 0.1336, 0.4905], ["O", 0.8816, 0.0048, 0.1047], ["O", 0.7745, 0.5404, 0.9213], ["Dy", 0.9211, 0.0073, 0.3661], ["O", 0.2825, 0.222, 0.7464], ["O", 0.415, 0.5484, 0.527], ["Dy", 0.6684, 0.8351, 0.6413], ["O", 0.5825, 0.5336, 0.002], ["O", 0.5751, 0.312, 0.2998], ["B", 0.3158, 0.6312, 0.0554], ["O", 0.4206, 0.4916, 0.3328], ["O", 0.2451, 0.7213, 0.078], ["O", 0.7784, 0.0985, 0.4607], ["O", 0.2289, 0.9201, 0.6953], ["O", 0.7604, 0.463, 0.4669], ["B", 0.5944, 0.1844, 0.7718], ["Dy", 0.5054, 0.0286, 0.0467], ["O", 0.1814, 0.5775, 0.627], ["O", 0.8014, 0.2821, 0.5586], ["Dy", 0.3686, 0.8002, 0.2111], ["B", 0.5061, 0.0469, 0.6142], ["B", 0.2258, 0.0028, 0.0887], ["Dy", 0.3608, 0.2265, 0.5567], ["B", 0.7754, 0.0114, 0.1474], ["B", 0.9544, 0.7777, 0.1877], ["Dy", 0.5515, 0.5056, 0.1858], ["O", 0.7605, 0.6492, 0.632], ["O", 0.2417, 0.4677, 0.242], ["O", 0.9522, 0.199, 0.4595], ["O", 0.6285, 0.7968, 0.4503], ["O", 0.6803, 0.4734, 0.7], ["O", 0.8957, 0.3345, 0.8084], ["B", 0.6428, 0.4559, 0.4626], ["O", 0.874, 0.2573, 0.166], ["O", 0.1153, 0.4724, 0.0832], ["B", 0.9409, 0.2671, 0.8899], ["B", 0.9572, 0.8641, 0.5548], ["O", 0.0194, 0.848, 0.2662], ["O", 0.9388, 0.7141, 0.824], ["O", 0.1344, 0.9455, 0.1374], ["O", 0.6032, 0.8613, 0.9315], ["B", 0.5209, 0.793, 0.3997], ["B", 0.3016, 0.456, 0.9211], ["O", 0.2467, 0.4198, 0.8207], ["B", 0.4201, 0.2846, 0.0185], ["B", 0.2581, 0.6389, 0.7014], ["O", 0.4926, 0.3062, 0.1192], ["O", 0.2192, 0.8753, 0.3172], ["O", 0.4095, 0.6171, 0.1254], ["O", 0.7539, 0.987, 0.2585], ["Dy", 0.0253, 0.1445, 0.1023], ["O", 0.6002, 0.0001, 0.5732], ["Dy", 0.2727, 0.0553, 0.8498], ["O", 0.0232, 0.3162, 0.9753], ["B", 0.8013, 0.337, 0.1631], ["B", 0.5829, 0.4051, 0.728], ["O", 0.5352, 0.1219, 0.217], ["Dy", 0.7809, 0.6753, 0.4176], ["Dy", 0.112, 0.2463, 0.3826], ["O", 0.1913, 0.09, 0.0139], ["O", 0.6493, 0.1056, 0.8379], ["B", 0.8305, 0.3943, 0.5401], ["O", 0.2963, 0.3384, 0.3986], ["B", 0.159, 0.408, 0.1754], ["B", 0.5517, 0.2795, 0.4107], ["O", 0.4783, 0.4459, 0.699], ["B", 0.9927, 0.5115, 0.4982], ["O", 0.0539, 0.0957, 0.2836], ["B", 0.6797, 0.5351, 0.9636], ["O", 0.3703, 0.6259, 0.7083], ["O", 0.2826, 0.569, 0.9545], ["O", 0.8171, 0.8778, 0.7706], ["O", 0.8541, 0.8438, 0.4944], ["B", 0.7438, 0.7197, 0.1785], ["O", 0.5945, 0.5558, 0.4253], ["O", 0.7277, 0.4161, 0.1625], ["B", 0.8451, 0.1913, 0.4947], ["O", 0.3974, 0.0265, 0.5743], ["O", 0.9528, 0.5976, 0.4365], ["O", 0.3345, 0.9719, 0.1148], ["O", 0.2038, 0.7189, 0.7678], ["Dy", 0.8836, 0.5221, 0.7798], ["O", 0.5016, 0.1783, 0.436], ["O", 0.9277, 0.4521, 0.5845], ["O", 0.5275, 0.8388, 0.1138], ["B", 0.9089, 0.8053, 0.7547], ["O", 0.4757, 0.8936, 0.3533], ["O", 0.5836, 0.3587, 0.495], ["B", 0.1946, 0.8416, 0.7741], ["O", 0.9856, 0.7392, 0.0896], ["O", 0.6069, 0.3049, 0.7873], ["O", 0.0969, 0.4517, 0.4887], ["O", 0.3662, 0.3871, 0.9917], ["B", 0.1758, 0.4695, 0.5799], ["O", 0.2312, 0.3718, 0.624], ["Dy", 0.0935, 0.7054, 0.953], ["B", 0.0534, 0.4343, 0.9861], ["O", 0.7141, 0.7681, 0.0742], ["O", 0.1244, 0.298, 0.1985], ["O", 0.8493, 0.7444, 0.2344], ["O", 0.5624, 0.6385, 0.6513]]}, "run_times": ["r²SCAN and HSE06 on the channel's crystal in our DFT code (8 atoms): 8 s on 16 vCPUs (Intel Xeon).", "melt, quench and vibrations of the glass with PET-MAD, 6 runs (125 atoms): 1,876 to 4,051 s each on 4 vCPUs (AMD EPYC, Intel Xeon).", "r²SCAN relaxation of the glass in our DFT code, 6 runs (125 atoms): 214 to 1,326 s each on 16 vCPUs (AMD EPYC, Intel Xeon).", "levels of the glass in our DFT code, once with HSE06 and twice with dielectric-dependent PBE0, 6 runs (125 atoms): 291 to 507 s each on 16 vCPUs (AMD EPYC, Intel Xeon).", "melt and quench of the insulator on the channel with PET-MAD, 10 runs (290 atoms): 1,054 to 2,074 s each on 16 vCPUs (AMD EPYC, Intel Xeon).", "r²SCAN relaxation of the stack in our DFT code, 10 runs (386 atoms): 244 to 635 s each on 16 vCPUs (AMD EPYC, Intel Xeon)."]}